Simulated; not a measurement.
{"formula": "Rb2TaNiSe4", "space_group": "Fddd", "property": "electric field gradients and quadrupole couplings", "method": {"name": "r²SCAN+rVV10", "program": "our DFT code", "known_error": "In our tests on 74 crystals, none a known magnet or with a U, 83 quadrupole couplings lay typically 10% from the measured ones, but small ones can be far off, and in four salts with nearly degenerate d orbitals Fe's Mössbauer splittings were mostly 1.6 to 3 times too large."}, "notes": ["The gradients are for atoms at rest. Vzz is the tensor's principal value of largest size. A coupling is the size of eQVzz/h, for the isotope's tabulated quadrupole moment Q (Stone, IAEA, INDC(NDS)-0833, 2021).", "Spin–orbit coupling is left out, which can move the gradients at and beside Ta. In our tests it moved some heavy elements' by next to nothing, and Bi's in Bi₂Se₃ by over half.", "The gradient at Ni is less sure than the known error says. In our repeats of gradients over 0.3 × 10²¹ V/m² that passed our other checks, our DFT code's and VASP's sizes differed by over a quarter at 17 of 48 sites of Ni and 12 of 44 of Ir, against 4% of all others.", "The gradients are those of the magnetic state, whose order, uneven filling of the orbitals or slight distortion can give a site a gradient or an asymmetry that the structure's symmetry forbids. Where it makes a site's atoms differ, the largest is given. An NQR line leaves out the hyperfine field of that order, which would split it.", "The remaining notes are on the crystal's structure and ground state.", "r²SCAN's large moments can open a gap in a chalcogenide or pnictide of Fe, Co or Ni that is really a metal, as FeSe is, though a real gap may also be over twice as wide.", "r²SCAN+rVV10 can choose the wrong magnetic order, or give one to a crystal that really has none."], "values": {"sites": {"Rb": {"Vzz_1e21_V_per_m2": 1.94, "asymmetry": 0.78, "Vzz_axis": "at 26° to its shortest bond (to Se)", "isotope": "87Rb", "quadrupole_coupling_size_MHz": 6.28, "highest_NQR_line_MHz": 3.44}, "Ni": {"Vzz_1e21_V_per_m2": -16.9, "asymmetry": 0.16, "isotope": "61Ni", "quadrupole_coupling_size_MHz": 66.2, "highest_NQR_line_MHz": 33.2}, "Ta": {"Vzz_1e21_V_per_m2": -18.8, "asymmetry": 0.54, "isotope": "181Ta", "quadrupole_coupling_size_MHz": 1443, "highest_NQR_line_MHz": 300}, "Se": {"Vzz_1e21_V_per_m2": 9.24, "asymmetry": 0.18}}}, "structure": {"origin_choice": 2, "cell": {"a": 5.688, "b": 13.978, "c": 23.997}, "sites": [["Rb", "16g", 0.125, 0.125, 0.3027], ["Ni", "8a", 0.125, 0.125, 0.125], ["Ta", "8b", 0.125, 0.125, 0.625], ["Se", "32h", 0.1217, 0.2738, 0.43]], "relaxed_in": "r²SCAN+rVV10", "starting_structure": "a calculated one from the Alexandria database"}, "ground_state": {"method": "r²SCAN+rVV10", "program": "our DFT code", "energy_above_hull_meV_per_atom": 17, "magnetic_order": "antiferromagnetic"}, "run_times": {"this_property": ["Our DFT code, r²SCAN+rVV10 single point with electric field gradients (16 atoms, 80 k-points, spin-polarised): 47 s on 16 vCPUs (AMD EPYC)."]}}